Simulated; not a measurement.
{"material": "amorphous SiO₂/largely crystalline HfO₂ with an oxide layer of 50% Ce and 50% Dy", "family": "dipole layers between amorphous silica and largely crystalline hafnia", "design": {"dopant": "Ce", "codopant": "Dy", "share": 50}, "added_cations_1e14_per_cm2": {"Ce": 3.63, "Dy": 3.63}, "method": "Learned potentials made this structure. NEP89 quenched the two films, and PET-MAD relaxed them, and then, with every mass set to 25 u, melted the middle of the stack at 5000 K, held it at 3200 K for 4.5 ps, cooled it to 1400 K in 9 ps and then to 100 K, and relaxed it. r²SCAN in our DFT code at 500 eV (PAW, Γ point, dipole correction) then relaxed it for up to 12 steps, towards 0.12 eV/Å. Atoms tagged 0 stayed where the potentials put them, and those tagged 2 moved as one body. The undoped stacks' and crystalline oxides' values were calculated beforehand in our DFT code, with the same PAW files. A threshold shift is the vacuum step of a blank, which is the same stack with a layer of HfO₂, less this stack's. The learned potential is poor for open 4f shells, so it melted Y in place of Dy, and only the DFT relaxation tells the two apart. There Dy is trivalent, with its 4f electrons held in the core, so their levels are left out of the gap.", "check_against_measurements": "This method missed its check: for six elements, differences between mean shifts were 0.32 V off, where 0.25 was allowed and predicting no change gives 0.44. That supports a large change's direction, and not its size. The other quantities are unchecked. No measured shift was compared for Ce. Measured with Dy alone, in other stacks: about −0.25 V from a 1 nm cap, of which an unknown share reached the interface (Van Elshocht et al., Journal of Vacuum Science and Technology B 27, 209, 2009).", "limits": "There is no silicon channel, gate metal or fixed charge, and the layer was put at the interface by hand. The potentials have no explicit long-range electrostatics. PET-MAD's energies favour large dipoles more than r²SCAN's do, so it probably exaggerates differences between layers. The slab's free faces can set its gap. The melt's height is fixed by an assumed volume for each oxide, which the added thickness mostly repeats.", "note": "This is one small glass. Its step scatters from glass to glass by 0.6 to 1.2 V, depending on the layer, so only the mean of many is a prediction. A state's shares are as our DFT code divides it among the atoms, and another division would give other shares.", "caution": "Some of these results are doubtful; see the notes after them.", "zero_of_the_shifts": "The blank only adds HfO₂ to HfO₂, which should shift nothing, yet its vacuum step lies 0.26 ± 0.05 V from that of the stack with no layer, for an unknown cause. So the zero of these shifts is unsure by about that much, and those from the blank were mostly more negative than the measured ones.", "threshold_shift_of_all_cells_V": {"mean": -0.493, "standard_error": 0.064, "cells": 121, "mean_from_the_stack_with_no_layer": -0.224}, "r2SCAN": {"vacuum_step_hafnia_less_silica_eV": -0.742, "slab_gap_eV": 1.374, "highest_filled_state_shares": {"O": 0.95, "Si": 0.0, "Hf": 0.04, "Ce": 0.0, "Dy": 0.0}, "lowest_empty_state_shares": {"O": 0.03, "Si": 0.0, "Hf": 0.0, "Ce": 0.97, "Dy": 0.0}, "threshold_shift_V": 0.195, "largest_force_left_eV_per_angstrom": 0.048, "dopants": {"Ce": {"effective_coordination_number": 5.14, "oxygen_bond_angstrom": 2.259, "share_of_its_oxygens_on_Si": 0.23, "share_of_its_oxygens_on_Hf": 0.73}, "Dy": {"effective_coordination_number": 5.24, "oxygen_bond_angstrom": 2.25, "share_of_its_oxygens_on_Si": 0.47, "share_of_its_oxygens_on_Hf": 0.47}}, "Si_O_Si_bridges": 43, "oxygens_on_one_Si": 10, "O_O_bonds": 0}, "structure_from_the_learned_potentials": {"cell_angstrom": [10.5, 10.5, 29.0], "elements": "O O Si Si O O O O O Si O O O Si Si Si O O Si O Si O O Si O Si O Si O O O O O O O Si Si O Si O Si Si Si O O O Si Si O Si O O O O Si O O Si O O O O O O Si O O O O O Si O Hf O O O O Hf Hf Hf O O O O O Hf O Hf O Hf O O O O Hf Hf O O Hf O O O Hf Hf Hf O O O O Hf O O Hf O O Hf Hf O O O O O O O O Hf O Hf O O O O Hf O O O Hf Hf O Hf O O Hf O O O Ce O O Ce O O Dy O Dy O Dy O Dy O Ce O O Ce O O", "tags": "0101110001010011111010110011101101100000001000010100000110111011010100112212122211112121211122221212111212221122211211221221111211121221222112121111111111111111111111", "positions_angstrom": [[4.548, 9.423, 6.104], [9.892, 3.43, 9.17], [1.286, 8.733, 8.713], [0.551, 2.391, 9.673], [3.234, 2.456, 12.523], [3.652, 0.855, 10.502], [8.358, 1.677, 8.274], [8.595, 7.397, 7.568], [8.01, 4.345, 7.379], [5.086, 6.756, 9.895], [7.079, 8.586, 5.614], [0.139, 1.237, 10.747], [4.397, 6.359, 8.491], [4.321, 5.8, 6.994], [2.909, 6.663, 12.197], [3.374, 0.857, 12.12], [8.719, 8.443, 10.01], [7.884, 4.018, 11.245], [7.653, 5.471, 10.634], [0.946, 1.65, 8.256], [9.352, 7.287, 8.993], [2.76, 8.645, 8.026], [5.964, 1.421, 9.517], [6.409, 5.354, 14.946], [8.089, 6.135, 5.388], [7.242, 4.876, 6.035], [6.095, 8.05, 10.064], [4.424, 1.954, 9.583], [4.565, 0.281, 13.033], [6.336, 0.711, 5.132], [3.875, 7.045, 10.915], [4.268, 3.387, 10.348], [6.229, 2.314, 7.172], [7.812, 2.276, 13.246], [3.03, 5.001, 12.16], [0.662, 1.818, 6.646], [0.393, 9.435, 6.038], [3.767, 2.085, 8.106], [6.037, 2.273, 5.574], [2.039, 2.406, 6.07], [8.977, 3.139, 7.843], [6.831, 1.205, 8.172], [0.687, 10.318, 11.382], [0.237, 0.528, 5.739], [6.647, 10.227, 7.551], [4.456, 2.57, 5.433], [3.451, 2.866, 6.689], [7.422, 8.245, 11.018], [1.895, 8.942, 5.597], [2.998, 3.61, 11.367], [9.952, 2.892, 6.56], [6.951, 3.549, 5.062], [3.434, 4.455, 6.971], [9.718, 8.455, 5.445], [8.378, 7.651, 5.98], [6.688, 4.616, 13.47], [1.684, 3.297, 10.442], [3.227, 8.516, 6.452], [7.125, 9.192, 12.281], [7.08, 0.206, 20.289], [1.981, 0.089, 12.357], [3.613, 6.975, 6.124], [9.383, 4.663, 13.262], [6.125, 5.521, 10.127], [6.135, 9.835, 6.054], [8.84, 5.873, 9.605], [0.512, 7.299, 8.89], [7.789, 6.747, 11.721], [0.296, 9.447, 7.652], [5.799, 5.492, 6.428], [8.08, 3.842, 12.867], [1.278, 9.463, 10.129], [1.45, 0.078, 22.408], [5.284, 8.832, 21.929], [6.954, 8.825, 17.586], [0.081, 0.082, 23.881], [4.563, 8.228, 18.89], [9.287, 1.827, 23.508], [1.449, 7.078, 22.407], [9.287, 8.826, 23.511], [9.091, 0.193, 16.013], [4.074, 1.972, 15.545], [0.208, 8.671, 16.896], [1.674, 0.053, 15.777], [5.33, 7.081, 23.887], [3.484, 0.406, 16.727], [8.141, 0.077, 23.936], [4.896, 7.447, 17.128], [2.562, 1.828, 22.124], [8.111, 5.36, 19.729], [5.347, 0.866, 17.729], [3.05, 7.026, 16.553], [0.082, 7.08, 23.881], [8.141, 3.578, 23.935], [4.034, 8.826, 23.512], [6.698, 7.078, 22.413], [7.216, 4.786, 18.178], [0.034, 5.334, 21.924], [0.571, 3.638, 18.312], [7.81, 1.828, 22.124], [0.313, 1.569, 19.064], [2.414, 9.942, 18.188], [8.311, 3.626, 16.971], [1.449, 3.578, 22.407], [3.126, 9.108, 19.916], [8.141, 7.077, 23.938], [5.33, 0.08, 23.885], [7.81, 5.329, 22.124], [9.412, 3.654, 19.641], [2.444, 1.665, 19.705], [7.812, 8.827, 22.125], [5.33, 3.58, 23.887], [4.034, 5.327, 23.513], [2.275, 7.185, 20.258], [1.726, 3.534, 20.252], [4.034, 1.826, 23.514], [5.711, 1.784, 19.632], [6.92, 7.019, 20.322], [0.035, 8.832, 21.924], [5.284, 5.332, 21.93], [6.597, 10.46, 14.947], [0.081, 3.579, 23.879], [2.889, 3.579, 23.935], [3.569, 7.491, 13.458], [9.077, 10.26, 18.747], [7.24, 0.38, 16.885], [6.844, 3.407, 20.381], [6.699, 0.077, 22.413], [5.245, 4.345, 15.443], [8.75, 8.066, 14.54], [0.48, 6.72, 15.048], [2.889, 0.077, 23.936], [0.205, 0.283, 17.245], [0.034, 1.833, 21.922], [2.563, 8.828, 22.121], [8.943, 7.152, 18.902], [9.286, 5.328, 23.509], [6.698, 3.578, 22.413], [5.283, 1.833, 21.929], [8.942, 1.614, 19.919], [7.659, 1.955, 18.359], [2.888, 7.078, 23.934], [7.764, 8.703, 19.404], [2.562, 5.328, 22.122], [9.86, 5.041, 17.445], [7.098, 2.325, 15.94], [5.722, 2.201, 14.264], [10.102, 9.624, 12.334], [4.21, 3.096, 19.274], [1.964, 8.225, 15.369], [1.617, 10.469, 20.442], [4.109, 0.486, 20.06], [8.623, 10.149, 13.85], [4.249, 9.203, 15.868], [3.898, 3.74, 17.061], [1.352, 7.018, 12.162], [5.367, 8.833, 13.873], [2.205, 4.792, 18.009], [9.929, 6.75, 13.082], [2.363, 2.081, 17.678], [3.412, 5.429, 19.762], [7.866, 5.193, 15.666], [4.732, 5.652, 18.046], [9.323, 7.095, 16.504], [10.079, 2.512, 16.895], [5.921, 6.905, 15.196]]}, "structure_after_r2SCAN": {"cell_angstrom": [10.5, 10.5, 29.0], "elements": "O O Si Si O O O O O Si O O O Si Si Si O O Si O Si O O Si O Si O Si O O O O O O O Si Si O Si O Si Si Si O O O Si Si O Si O O O O Si O O Si O O O O O O Si O O O O O Si O Hf O O O O Hf Hf Hf O O O O O Hf O Hf O Hf O O O O Hf Hf O O Hf O O O Hf Hf Hf O O O O Hf O O Hf O O Hf Hf O O O O O O O O Hf O Hf O O O O Hf O O O Hf Hf O Hf O O Hf O O O Ce O O Ce O O Dy O Dy O Dy O Dy O Ce O O Ce O O", "tags": "0101110001010011111010110011101101100000001000010100000110111011010100112212122211112121211122221212111212221122211211221221111211121221222112121111111111111111111111", "positions_angstrom": [[4.548, 9.423, 6.104], [9.908, 3.42, 9.163], [1.286, 8.733, 8.713], [0.533, 2.355, 9.678], [3.328, 2.316, 12.515], [3.642, 0.786, 10.446], [8.358, 1.677, 8.274], [8.595, 7.397, 7.568], [8.01, 4.345, 7.379], [5.129, 6.648, 9.881], [7.079, 8.586, 5.614], [0.08, 1.187, 10.714], [4.397, 6.359, 8.491], [4.321, 5.8, 6.994], [2.916, 6.505, 12.176], [3.38, 0.724, 12.063], [8.735, 8.361, 10.016], [7.899, 3.849, 11.062], [7.687, 5.335, 10.527], [0.946, 1.65, 8.256], [9.369, 7.243, 8.975], [2.76, 8.645, 8.026], [5.966, 1.407, 9.517], [6.483, 5.052, 14.795], [8.089, 6.135, 5.388], [7.242, 4.876, 6.035], [6.12, 7.944, 10.054], [4.42, 1.914, 9.57], [4.561, 0.04, 12.91], [6.336, 0.711, 5.132], [3.962, 6.864, 10.962], [4.269, 3.333, 10.358], [6.229, 2.314, 7.172], [7.803, 2.05, 13.05], [3.008, 4.856, 12.217], [0.662, 1.818, 6.646], [0.393, 9.435, 6.038], [3.767, 2.085, 8.106], [6.037, 2.273, 5.574], [2.039, 2.406, 6.07], [8.977, 3.139, 7.843], [6.831, 1.205, 8.172], [0.662, 10.287, 11.353], [0.237, 0.528, 5.739], [6.647, 10.227, 7.551], [4.456, 2.57, 5.433], [3.451, 2.866, 6.689], [7.45, 8.094, 10.999], [1.895, 8.942, 5.597], [3.01, 3.488, 11.395], [9.952, 2.892, 6.56], [6.951, 3.549, 5.062], [3.434, 4.455, 6.971], [9.718, 8.455, 5.445], [8.378, 7.651, 5.98], [6.748, 4.407, 13.284], [1.684, 3.198, 10.487], [3.227, 8.516, 6.452], [7.144, 9.004, 12.276], [7.118, -0.18, 20.109], [1.945, 0.069, 12.329], [3.613, 6.975, 6.124], [9.45, 4.364, 13.064], [6.17, 5.404, 9.999], [6.135, 9.835, 6.054], [8.892, 5.801, 9.546], [0.512, 7.299, 8.89], [7.801, 6.574, 11.656], [0.296, 9.447, 7.652], [5.799, 5.492, 6.428], [8.11, 3.605, 12.672], [1.312, 9.462, 10.116], [1.512, -0.313, 22.221], [5.346, 8.441, 21.741], [7.053, 8.556, 17.511], [0.143, -0.309, 23.693], [4.624, 7.849, 18.741], [9.348, 1.437, 23.321], [1.511, 6.687, 22.219], [9.348, 8.436, 23.323], [9.063, -0.224, 16.008], [4.14, 1.64, 15.354], [0.266, 8.28, 16.771], [1.667, -0.281, 15.64], [5.392, 6.69, 23.7], [3.475, 0.103, 16.542], [8.203, -0.313, 23.749], [4.939, 7.098, 16.973], [2.623, 1.437, 21.937], [8.154, 4.958, 19.59], [5.339, 0.627, 17.56], [3.103, 6.694, 16.458], [0.144, 6.69, 23.694], [8.203, 3.188, 23.748], [4.096, 8.436, 23.324], [6.76, 6.687, 22.226], [7.33, 4.415, 17.989], [0.096, 4.943, 21.736], [0.69, 3.248, 18.094], [7.871, 1.438, 21.937], [0.421, 1.232, 18.894], [2.464, 9.551, 17.987], [8.416, 3.211, 16.821], [1.511, 3.187, 22.22], [3.168, 8.729, 19.726], [8.203, 6.686, 23.75], [5.392, -0.311, 23.698], [7.872, 4.938, 21.936], [9.492, 3.287, 19.38], [2.527, 1.313, 19.573], [7.874, 8.437, 21.937], [5.392, 3.189, 23.7], [4.095, 4.937, 23.326], [2.329, 6.799, 20.072], [1.792, 3.187, 20.072], [4.096, 1.436, 23.326], [5.778, 1.399, 19.481], [7.002, 6.638, 20.147], [0.097, 8.442, 21.737], [5.345, 4.942, 21.742], [6.595, 10.18, 14.793], [0.143, 3.189, 23.692], [2.951, 3.188, 23.748], [3.543, 7.296, 13.462], [9.314, 9.83, 18.841], [7.169, 0.038, 16.715], [6.948, 3.025, 20.196], [6.761, -0.314, 22.226], [5.306, 4.036, 15.248], [8.84, 7.741, 14.389], [0.512, 6.358, 14.911], [2.951, -0.313, 23.748], [0.226, -0.12, 17.164], [0.096, 1.442, 21.735], [2.625, 8.438, 21.933], [9.012, 6.737, 18.715], [9.348, 4.937, 23.322], [6.76, 3.188, 22.226], [5.345, 1.443, 21.742], [9.05, 1.238, 19.784], [7.777, 1.514, 18.185], [2.95, 6.687, 23.747], [7.895, 8.346, 19.311], [2.623, 4.938, 21.935], [9.999, 4.633, 17.168], [7.136, 2.014, 15.776], [5.773, 1.945, 14.078], [10.102, 9.527, 12.261], [4.298, 2.754, 19.171], [1.973, 7.892, 15.279], [1.688, 10.102, 20.254], [4.175, 0.099, 19.875], [8.666, 9.815, 13.818], [4.311, 8.892, 15.753], [4.064, 3.357, 16.938], [1.378, 6.907, 12.063], [5.361, 8.596, 13.758], [2.337, 4.41, 17.826], [9.977, 6.444, 12.965], [2.489, 1.741, 17.539], [3.489, 5.06, 19.594], [7.929, 4.819, 15.511], [4.838, 5.285, 17.875], [9.374, 6.656, 16.385], [10.179, 2.088, 16.709], [6.01, 6.602, 15.069]]}, "notes_on_the_results": {"known_limit": "Where our DFT code holds a lanthanide's 4f shell in the core, it uses pslibrary's PAW files with an added f projector. That projector was set by agreement with VASP, so a repeat in VASP isn't wholly independent. "}, "run_times": ["melt and quench of 2 cells with the learned potential PET-MAD, 64 runs (166 atoms): 2,069 to 6,482 s each on 4 vCPUs (AMD EPYC, Intel Xeon).", "r²SCAN relaxation in our DFT code, 128 runs (166 atoms): 449 to 12,205 s each on 16 vCPUs (AMD EPYC, Intel Xeon).", "HSE06 single point in our DFT code, 3 runs (166 atoms): 586 to 864 s each on 16 vCPUs (AMD EPYC, Intel Xeon)."]}